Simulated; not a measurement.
{"formula": "Ge3O4", "space_group": "P4_2/mbc", "property": "surface energy and band edges", "of": {"face": "(1 1 0)", "termination": "Ge, with O at 0.82 Å beneath it as cut"}, "method": {"name": "r²SCAN on a slab, with HSE06 for the band edges that are marked so", "program": "dft", "known_error": "In our tests on ten faces, ionisation energies were on average 0.4 eV off in HSE06 and 0.8 in r²SCAN, and up to 1.1 and 1.7 too low (MgO), and seven faces' affinities 0.3 and 0.4 eV off on average, and up to 0.9 and 1.2; the surface energy is untested."}, "notes": ["The cut breaks 6.2 Ge–O (2.04 Å) bonds per nm², for the two new faces together.", "The slab is bare and stoichiometric. A learned potential (PET-OMat) chose its cut and starting positions, from which r²SCAN relaxed it, with its middle held. A reconstruction may have been missed.", "The remaining notes are on the crystal's structure and ground state.", "The gap in r²SCAN is typically 20 to 30% too narrow, by our tests."], "caution": "The crystal's structure or ground state is in some doubt; see the notes after the results.", "structure": {"cell": {"a": 8.042, "c": 5.641}, "sites": [["Ge", "4d", 0, 0.5, 0.25], ["Ge", "8h", 0.1479, 0.1674, 0], ["O", "8g", 0.3318, 0.8318, 0.25], ["O", "8h", 0.1023, 0.6203, 0]], "relaxed_in": "r²SCAN", "starting_structure": "a guess, made by putting other elements into another crystal's structure, and relaxing or resizing it with learned potentials", "slab": {"atoms": 84, "thickness_A": 17.1, "surface_cell": {"a": 5.64, "b": 11.37, "gamma": 90.0}}}, "values": {"surface_energy_J_per_m2": 0.3, "ionisation_energy_eV": 4.9, "electron_affinity_eV": 2.38, "ionisation_energy_hse06_eV": 5.19, "electron_affinity_hse06_eV": 2.01, "gap_at_face_eV": 2.52, "tensile_surface_stress_averaged_over_directions_N_per_m": -0.8, "outer_atoms_move_out_from_slab_middle_A": {"Ge": -0.37}}, "ground_state": {"method": "r²SCAN", "program": "dft", "energy_above_hull_meV_per_atom": 100, "magnetic_order": "none"}, "notes_on_the_results": {"notes": ["Relaxing forms new Ge–O bonds of 2.02 Å in place of severed ones.", "The remaining notes are on the crystal's structure and ground state.", "Learned potentials relaxed some other structures of this formula and put them higher, and DFT didn't calculate them, so one may still be lower."]}, "run_times": {"this_property": ["The learned potential PET-OMat, first guess at the structure, which DFT may not use (28 atoms): 15 s on 4 vCPUs (Intel Xeon).", "The learned potential PET-OMat, screening and relaxations of candidate slabs, 4 runs: from 71 s (at most 128 atoms, 1 face) to 5.0 min (at most 128 atoms, 9 faces) on 16 vCPUs (Intel Xeon), summing to 14 min.", "r²SCAN relaxation in a fixed cell, 6 runs (cell with vacuum): from 25 s (56 atoms, 6 k-points, 7 steps) to 5.4 min (140 atoms, 8 k-points, 12 steps) on 16 vCPUs (Intel Xeon), summing to 12 min.", "r²SCAN single point, 9 runs: from 14 s (56 atoms, 8 k-points, cell with vacuum) to 9.5 min (140 atoms, 40 k-points, cell with vacuum) on 16 vCPUs, summing to 20 min.", "r²SCAN single point, 6 runs: from 16 s (28 atoms, 36 k-points) to 49 s (56 atoms, 6 k-points, cell with vacuum) on 4 vCPUs (Intel Xeon), summing to 3.0 min.", "r²SCAN single point with band energies, 3 runs (cell with vacuum): from 1.7 min (84 atoms, 8 k-points, bands at 18 k-points) to 11 min (140 atoms, 10 k-points, bands at 22 k-points) on 16 vCPUs (Intel Xeon), summing to 15 min.", "r²SCAN single point with band energies (28 atoms, 36 k-points, bands at 1 k-point): 13 s on 4 vCPUs (Intel Xeon).", "HSE06 single point with band energies (28 atoms, 36 k-points, bands at 1 k-point): 38 s on 16 vCPUs (AMD EPYC).", "HSE06 single point, 2 runs (56 atoms, 6 k-points, cell with vacuum): 2.0 to 3.0 min each on 16 vCPUs (Intel Xeon).", "Together these used 18 vCPU-hours.", "These runs were for 4 cuts of its faces together."]}}